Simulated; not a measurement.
{"formula": "K2MnFeCl6", "space_group": "I4/m", "property": "refractive index and optical absorption", "method": {"name": "r²SCAN+U by independent particles, moved to HSE06's gap, without excitons, local fields, phonons or spin–orbit coupling", "program": "dft", "known_error": "We have no test on magnets, and in our tests on 54 other crystals with direct gaps over 1.2 eV, it missed the refractive index measured below the gap by 3% on average."}, "notes": ["In a magnet one shift for all transitions is crude, and those within an ion's own shell, which colour many such crystals, are missing.", "The onsets share the error of HSE06's gap. In our tests on 44 magnetic insulators of 3d metals, HSE06 missed the measured gap, mostly an edge of absorption, by 0.7 eV on average, and was usually too wide.", "Coordinates of k are in the reciprocal axes of the conventional cell.", "The remaining notes are on the crystal's structure and ground state.", "In our tests on five chlorides and bromides, the gap in r²SCAN with a U was up to 1.5 eV too narrow.", "r²SCAN+U can choose the wrong magnetic order, or give one to a crystal that really has none."], "values": {"refractive_index_at_long_wavelengths": 1.75, "electronic_permittivity": 3.06, "refractive_index_at_589_nm": 1.78, "refractive_index_at_589_nm_by_polarisation": {"across c": 1.77, "along c": 1.79}, "birefringence_at_long_wavelengths": 0.018, "birefringence_at_589_nm": 0.022, "abbe_number": 34, "onset_of_direct_absorption_at_1_per_μm_eV": 4.18, "onset_above_band_gap_eV": 0.53, "onset_of_direct_absorption_at_10_per_μm_eV": 4.93, "direct_absorption_at_589_nm_per_μm": 0, "efficiency_of_an_ideal_solar_cell_0.5_μm_thick_by_direct_absorption_percent": 0.0}, "structure": {"cell": {"a": 6.959, "c": 10.141}, "sites": [["K", "4d", 0, 0.5, 0.25], ["Mn", "2a", 0, 0, 0], ["Fe", "2b", 0, 0, 0.5], ["Cl", "4e", 0, 0, 0.2564], ["Cl", "8h", 0.197, 0.3033, 0]], "relaxed_in": "r²SCAN+U (U = 1.7 eV on Mn and 2.5 eV on Fe)", "starting_structure": "a calculated one from the Alexandria database"}, "ground_state": {"method": "r²SCAN+U", "program": "dft", "energy_above_hull_meV_per_atom": 19, "magnetic_order": "ferrimagnetic"}, "notes_on_the_results": {"notes": ["Every transition is moved up by 0.82 eV, which makes the least direct gap 3.72 eV, as in HSE06. The band gap in HSE06 is 3.66 eV, and without phonons nothing is absorbed between the two.", "The transition across r²SCAN+U's least direct gap, at the zone-boundary point k = (0, 0, 1), is forbidden or nearly so: its Kane energy 2|p|²/m is under 0.01 eV. The first transition at that point whose mean Kane energy is 1 eV or more lies 2.60 eV higher.", "Direct absorption that is under 1 per μm, but can still matter in a thick piece, begins at the least direct gap of 3.72 eV.", "Some polarisation reaches 1 per μm at 4.16 eV, and each has done so by 4.51 eV. But they don't all reach it at once until 4.69 eV. By axis, it is first reached at 4.51 eV across c and 4.16 eV along c.", "Up to 11 eV, the mean ε₂, smoothed by 0.1 eV, has peaks of 0.94 at 5.1 eV, 2.3 at 6.8 eV and 4.2 at 10.4 eV."]}, "run_times": {"this_property": ["HSE06 single point with band energies (10 atoms, 3×3×3 k-mesh, bands at 6 k-points, spin-polarised): 31 s on 16 vCPUs (Intel Xeon).", "r²SCAN+U single point with independent-particle optics (10 atoms, 200 k-points, 100-point k-mesh for the optics, 102 bands, k·p interpolation between the k-points, spin-polarised): 2.2 min on 4 vCPUs (Intel Xeon).", "r²SCAN+U single point with independent-particle optics (10 atoms, 200 k-points, 1 k-point for the optics, 31 empty bands, spin-polarised): 32 s on 16 vCPUs (Intel Xeon).", "Together these used 26 vCPU-minutes."]}}